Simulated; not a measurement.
{"formula": "HfP2S6", "space_group": "Fdd2", "property": "point defect", "of": {"defect": "Se on S's site", "site": ["S", "16b", 0.0091, 0.2254, 0.1694]}, "method": {"name": "r²SCAN+rVV10 supercell at one k-point, searched from several starting structures in PBEsol, corrected for its size, and set against HSE06's band edges", "program": "VASP 6.6.1, with our DFT code for the band edges and the permittivity, and pydefect 0.10.1 for the correction", "known_error": "This sort of defect wasn't checked systematically, but donors' levels deeper than 0.1 eV were 0.4 eV from measured ones on average, and anion vacancies' 0.6 eV; formation energies were 0.5 eV off for Schottky and Frenkel pairs, nearly all in halides, and a like calculation of neutral oxygen vacancies was 0.8 eV off."}, "notes": ["Charges from +2 to −2 were calculated, in a supercell of 54 atoms whose images lie 11.4 Å apart. There, at one mean-value k-point, away from Γ, VASP relaxed 16 defect structures with PBEsol, and then, with r²SCAN+rVV10, the best at each charge that the defect held. A relaxation stops, often at its first step in the second functional, once it is predicted to gain under 4 meV more in the first or 8 meV in the second, and that gain is counted. One that runs out of steps may have up to 50 meV left. The size correction (after Kumagai and Oba) uses a static permittivity of 5.4 to 10.0 by axis. Of three sites it is on the one that is lowest at a charge of 0, by 0.01 and 0.03 eV in PBEsol. Its other charges were started only there, and on another site its levels may differ.", "An electron that might trap itself beside it wasn't sought. Only the nearest neighbours are listed, so longer bonds may be left out. HSE06 often makes so wide a gap too narrow, by a few tenths of an eV or, in the widest, by over 2 eV, so levels may lie further from one edge or both than is given, and one just inside the true gap may be missed. The edges' error also passes into the formation energies of charged states, and of those with a shallow or localised carrier.", "The remaining notes are on the crystal's structure and ground state.", "The gap in r²SCAN+rVV10 is typically 20 to 30% too narrow, by our tests."], "caution": "Some of these results are doubtful; see the notes after them.", "values": {"host_band_gap_eV": 3.25, "stable_charges": [0], "further_charges_may_be_stable": true, "transition_levels": [], "formation_energy_with_fermi_level_at_valence_band_top_eV": {"0": -0.01}, "formation_energy_with_fermi_level_in_mid_gap_eV": -0.01, "growth_for_these_energies": {"favours_the_defect": "most", "chemical_potentials_from_elements_at_0_K_eV": {"Se": -0.01, "S": -0.32}, "in_equilibrium_with": ["solid HfP₂Se₆ (structure by analogy)"]}}, "structure": {"cell": {"a": 7.678, "b": 11.352, "c": 21.563}, "sites": [["Hf", "8a", 0, 0, 0], ["P", "16b", 0.1121, 0.0615, 0.1615], ["S", "16b", 0.0137, 0.2226, 0.9858], ["S", "16b", 0.0091, 0.2254, 0.1694], ["S", "16b", 0.012, 0.2726, 0.331]], "relaxed_in": "r²SCAN+rVV10", "starting_structure": "a calculated one from the Materials Project"}, "ground_state": {"method": "r²SCAN+rVV10", "program": "our DFT code", "energy_above_hull_meV_per_atom": 0, "magnetic_order": "none"}, "notes_on_the_results": {"notes": ["Aligned by the mean electrostatic potential, HSE06's valence-band top lies 0.36 eV below r²SCAN+rVV10's, and its conduction-band bottom 0.28 eV above r²SCAN+rVV10's, whose gap is 2.60 eV with the supercell's settings. These values leave out spin–orbit coupling, which hardly changes the ground state's gap. Unless it is said below, a deep level stays put while those edges move, so its depth changes by that edge's shift.", "At a charge of 0, it has 1 P at 2.18 Å, where S had 1 P at 2.03 Å. At a charge of −2, it has 1 P at 2.28 Å and 1 Hf at 2.56 Å, where S had 1 P at 2.03 Å and 1 Hf at 2.55 Å, and one S atom has moved 0.9 Å away from the defect's site. At a charge of +1 the defect has the localised hole. 64% of its orbital is on one Se, with 10% on one S nearby. The Se's bond to P, of 2.18 Å, lengthens by 0.07 Å, and its bond to Hf, of 2.67 Å, lengthens by 0.15 Å.", "The following capture's numbers are only for information, and aren't settled, since the energy of one of its two charges isn't. At a charge of +1 the defect can capture an electron from the conduction-band bottom, which frees 2.96 eV. The atoms then move, by 3.5 amu^½ Å in mass-weighted distance, and give 0.46 eV to phonons, so the emission peaks at 2.50 eV. Of that relaxation, 0.13 eV is the correction for the cell's size, mostly for the ions' polarisation beyond it. The motion and its forces are only those within the cell. By the forces that set off that motion, the phonons' mean energy is 36 meV, and so the Huang–Rhys factor is 13. That makes the band 0.30 eV wide at half its height in the cold, and 0.39 eV at 300 K. The two states' parabolas cross 3.4 eV up, which is the classical barrier to capture without light. Any error in HSE06's gap passes into these energies.", "These further numbers aren't settled. With a calculated band mass of 1.6 free-electron masses, a hydrogen-like model would bind the hole at a charge of −1 by roughly 1.6 eV, though it doesn't hold for so tight an orbit.", "At a charge of +1 no opposite charge draws the hole, and the perfect crystal may trap one about as deeply, as it did in about half of our other such cases. So that charge's energy and levels aren't settled. At a charge of −2, but for the move of the conduction-band bottom to HSE06's, electrons are bound hardly more deeply than in the perfect crystal, if at all, and may lie on the host. So that charge isn't counted. Whether a charge more positive than 0 is stable isn't known, since that turns on an energy that this method can't give. Whether a charge more negative than 0 is stable isn't known, since that turns on an energy that this method can't give.", "These numbers aren't settled, and are only for information. With the Fermi level at the valence-band top, the formation energy came out at −0.30 eV at a charge of +1 and 5.98 eV at −2. A localised carrier's energy is from an orbital of the distorted cell without it, and moves with its band edge from r²SCAN to HSE06. Counted from the valence-band top, the runs put the level (+1/0) at 0.28 eV and the level (0/−2) at 2.99 eV.", "When neutral it costs about nothing, so it mixes freely with the host.", "Another form of this crystal is 4 meV per atom lower, so this one may be unstable to a distortion that this supercell can't hold."]}, "run_times": {"this_property": ["Our DFT code, r²SCAN single point, 2 runs (18 atoms): 12 s (24 k-points) and 31 s (96 k-points) on 4 vCPUs (AMD EPYC).", "Our DFT code, r²SCAN single point with band energies, 2 runs (18 atoms, 24 k-points): 13 s (bands at 31 k-points) and 16 s (bands at 54 k-points) on 16 vCPUs (AMD EPYC).", "Our DFT code, r²SCAN single point with band energies, 2 runs (18 atoms): 20 s (24 k-points, bands at 10 k-points) and 27 s (63 k-points, bands at 4 k-points) on 4 vCPUs (AMD EPYC).", "Our DFT code, HSE06 single point with band energies (18 atoms, 24 k-points, bands at 4 k-points): 3.0 min on 16 vCPUs (AMD EPYC).", "Our DFT code, r²SCAN DFPT Γ-point phonons, permittivity and Born charges with their ground state (18 atoms, 32 k-points, further k-points of its own for the field's response): 75 s on 16 vCPUs (AMD EPYC).", "pydefect, finite-size charge corrections, 30 runs: 2 to 8 s each on 4 vCPUs (AMD EPYC), summing to 2.2 min.", "Its runs, timed or not, include those on the perfect crystal, and any on an element, but not those behind its hull of competing phases."]}}